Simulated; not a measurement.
{"formula": "La3Ag2Zn2Si4", "space_group": "Immm", "property": "plasma frequency and Fermi velocity", "method": {"name": "r²SCAN", "program": "The DFT code and BoltzTraP2 26.3.1", "known_error": "In our tests on 28 metals, its plasma frequencies missed the measured ones by 13% in the median and were mostly too high, most of all in the magnets Fe and FeSn, at 1.7 and 2.6 times the measured."}, "notes": ["BoltzTraP2 interpolated the bands from 1056 irreducible k-points. The sums over the Fermi surface are at 300 K, without spin–orbit coupling. The plasma frequency is Drude's, unscreened. All electrons are taken to have one mean free path λ, which isn't calculated. Correlations that make electrons heavier are left out."], "values": {"plasma_frequency_eV": 3.05, "rms_fermi_velocity_1e5_m_per_s": 3.99, "resistivity_times_mean_free_path_1e-16_ohm_m2": 23.3, "lowest_plasma_frequency_eV": 2.72, "highest_plasma_frequency_eV": 3.29, "resistivity_times_mean_free_path_along_best_axis_1e-16_ohm_m2": 20.0, "resistivity_times_mean_free_path_along_worst_axis_1e-16_ohm_m2": 30.5}, "structure": {"cell": {"a": 4.259, "b": 4.366, "c": 25.108}, "sites": [["La", "2a", 0, 0, 0], ["La", "4j", 0.5, 0, 0.1463], ["Ag", "4i", 0, 0, 0.2502], ["Zn", "4j", 0.5, 0, 0.4056], ["Si", "4i", 0, 0, 0.4527], ["Si", "4j", 0.5, 0, 0.3104]], "relaxed_in": "r²SCAN", "starting_structure": "a calculated one, made by putting other elements into a structure from the Materials Project or the Crystallography Open Database and relaxing it with the learned potential PET-OMat"}, "ground_state": {"method": "r²SCAN", "program": "dft", "energy_above_hull_meV_per_atom": 19, "magnetic_order": "none"}, "notes_on_the_results": {"notes": ["The plasma frequency is 3.29 eV along a, 3.12 along b and 2.72 along c, with a root mean square of 3.05. On their own k-mesh, these sums have 0.48 states per eV and atom at the Fermi level.", "The resistivity times λ is 20.0 × 10⁻¹⁶ Ω m² along a, 21.7 along b and 30.5 along c, with a harmonic mean of 23.3."]}, "run_times": {"this_property": ["r²SCAN single point with band energies, 8 runs (11 atoms, 200 k-points): from 10 s (bands at 75 k-points) to 31 s (bands at 528 k-points) on 16 vCPUs (AMD EPYC), summing to 2.4 min.", "BoltzTraP2, band interpolation and Boltzmann transport, 4 runs (11 atoms, 4 bands): from 3 s (75 irreducible k-points) to 6 s (1,056 irreducible k-points) on 4 vCPUs (AMD EPYC), summing to 16 s.", "Together these used 39 vCPU-minutes."]}}